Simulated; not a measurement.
{"formula": "Zn2TeSe", "space_group": "P3m1", "property": "point defect", "of": {"defect": "Te on Zn's site", "site": ["Zn", "1b", "1/3", "2/3", 0.4679]}, "method": {"name": "DD-RSH-CAM supercell at one k-point, with the atoms held where r²SCAN+rVV10 left them after a search in PBEsol, and corrected for its size", "program": "VASP 6.6.1, with our DFT code for the band gap and the permittivities, and pydefect 0.10.1 for the correction"}, "notes": ["Charges from +4 to −2 were calculated, in a supercell of 48 atoms whose images lie 10.7 Å apart. There, at one mean-value k-point, away from Γ, VASP relaxed 30 defect structures with PBEsol, and then, with r²SCAN+rVV10, the best at each charge that the defect held. A relaxation stops, often at its first step in the second functional, once it is predicted to gain under 4 meV more in the first or 8 meV in the second, and that gain is counted. One that runs out of steps may have up to 50 meV left. The size correction (after Kumagai and Oba) uses a static permittivity of 9.7 to 10.1 by axis. Of two sites it is on the one that is lowest at a charge of +4, by 0.20 eV in PBEsol. Its other charges were started only there, and on another site its levels may differ.", "Only the nearest neighbours are listed, so longer bonds may be left out.", "The remaining notes are on the crystal's structure and ground state.", "Without spin–orbit coupling, a narrow gap in r²SCAN+rVV10 of a compound of Sb, Te, Hg or Tl can be too wide as well as too narrow.", "With spin–orbit coupling a gap in r²SCAN+rVV10 is usually too narrow, so it needn't be nearer the real one than the gap without."], "caution": "Some of these results are doubtful; see the notes after them.", "structure": {"cell": {"a": 4.139, "c": 6.809}, "sites": [["Zn", "1a", 0, 0, 0], ["Zn", "1b", "1/3", "2/3", 0.4679], ["Te", "1a", 0, 0, 0.613], ["Se", "1b", "1/3", "2/3", 0.1092]], "relaxed_in": "r²SCAN+rVV10", "starting_structure": "a calculated one from the Alexandria database"}, "values": {"host_band_gap_eV": 1.97, "stable_charges": [2, 1, 0, -1, -2], "transition_levels": [{"charges": "+2/+1", "above_valence_band_eV": 0.35, "below_conduction_band_eV": 1.62}, {"charges": "+1/0", "above_valence_band_eV": 0.76, "below_conduction_band_eV": 1.21}, {"charges": "0/-1", "above_valence_band_eV": 1.37, "below_conduction_band_eV": 0.59}, {"charges": "-1/-2", "above_valence_band_eV": 1.37, "below_conduction_band_eV": 0.59}]}, "ground_state": {"method": "r²SCAN+rVV10", "program": "our DFT code", "energy_above_hull_meV_per_atom": 36, "magnetic_order": "none"}, "notes_on_the_results": {"notes": ["VASP then ran DD-RSH-CAM on five of the defect's structures and on the perfect cell, with the atoms held. Those are the states that were stable in r²SCAN or might become so, and the hybrid hasn't tested any other charge. The valence-band top is the perfect cell's highest level, moved by r²SCAN's step from its k-point to the true top, and the gap of 2.0 eV is DD-RSH-CAM's by our DFT code. These values leave out spin–orbit coupling, which narrows the ground state's gap by 0.26 eV. DD-RSH-CAM's share of exact exchange falls from 100% at short range to 14% at long range, which is the inverse of the crystal's electronic permittivity, and is half way between at 0.4 Å.", "As the Fermi level rises through the gap, the defect's charge goes from +2 to +1, then 0, then −1, then −2. (+2/+1) lies 0.35 eV above the valence-band top and 1.62 eV below the conduction-band bottom. (+1/0) lies 0.76 eV above the valence-band top and 1.21 eV below the conduction-band bottom. (0/−1) lies 1.37 eV above the valence-band top and 0.59 eV below the conduction-band bottom. (−1/−2) lies 1.37 eV above the valence-band top and 0.59 eV below the conduction-band bottom.", "Counting from the valence-band top, the study from r²SCAN+rVV10's energies, in HSE06's gap of 1.5 eV, has (+2/+1) at 0.16 eV; (+1/0) at 0.58 eV; (0/−1) at 1.00 eV; (−1/−2) at 1.14 eV. That puts (+2/+1) 1.34 eV, (+1/0) 0.92 eV, (0/−1) 0.50 eV and (−1/−2) 0.36 eV below HSE06's conduction-band bottom.", "At a charge of +2, it has 3 Te at 2.82 Å and 1 Se at 2.87 Å, where Zn had 1 Se at 2.44 Å and 3 Te at 2.59 Å. At a charge of +1, with one unpaired electron and 86% of the atoms' spin on two Te, it has 1 Se at 2.79 Å and 3 Te at 2.82 to 3.23 Å, where Zn had 1 Se at 2.44 Å and 3 Te at 2.59 Å, and lies 0.7 Å off the site. At a charge of 0, it has 1 Se at 2.76 Å and 3 Te at 2.82 to 3.49 Å, where Zn had 1 Se at 2.44 Å and 3 Te at 2.59 Å, and lies 1.0 Å off the site. At a charge of −1, with one unpaired electron and 50% of the atoms' spin on one Te, it has 1 Se at 2.57 Å, 1 Zn at 2.61 Å and 1 Te at 2.99 Å, where Zn had 1 Se at 2.44 Å and 3 Te at 2.59 Å (of which 2 Te are now 3.46 Å away), and lies 1.5 Å off the site, and one Se atom has moved 1.2 Å away from the defect's site. At a charge of −2, it has 1 Zn at 2.55 Å, 1 Se at 2.58 Å and 1 Te at 3.06 Å, where Zn had 1 Se at 2.44 Å and 3 Te at 2.59 Å (of which 2 Te are now 3.54 to 3.63 Å away), and lies 1.7 Å off the site, and one Se atom has moved 1.4 Å away from the defect's site.", "The charge −1 is stable by only 0.01 eV, which is within this method's error, so it may not be stable at all.", "The remaining notes are on the crystal's structure and ground state.", "Another structure of this formula, one from Alexandria in space group I-42d, lies 22 meV per atom below the crystal."], "on_the_method": {"known_error": "This sort of defect wasn't checked systematically, but donors' levels deeper than 0.1 eV were 0.4 eV from measured ones on average, and anion vacancies' 0.2 eV."}}, "run_times": {"this_property": ["Our DFT code, r²SCAN DFPT permittivity and Born charges with their ground state (4 atoms, 288 k-points, 972-point k-mesh for the density and further k-points of its own for the field's response): 58 s on 4 vCPUs (AMD EPYC).", "Our DFT code, RPA@r²SCAN dielectric matrix at one q-point with its ground state (4 atoms, 9 k-points, 907 empty bands, 150 eV screening cutoff): 18 s on 16 vCPUs (AMD EPYC).", "Our DFT code, DD-RSH-CAM single point (4 atoms, 196 k-points): 29 s on 16 vCPUs (AMD EPYC).", "Our DFT code, r²SCAN single point, 2 runs (4 atoms): 5 s (144 k-points) and 7 s (450 k-points) on 4 vCPUs (AMD EPYC).", "Our DFT code, r²SCAN single point with band energies, 2 runs (4 atoms, 144 k-points): 5 s (bands at 4 k-points) and 9 s (bands at 82 k-points) on 4 vCPUs (AMD EPYC).", "Our DFT code, HSE06 single point (4 atoms, 196 k-points): 19 s on 16 vCPUs (AMD EPYC).", "Our DFT code, r²SCAN single point with band energies (4 atoms, 240 k-points, bands at 4 k-points): 5 s on 4 vCPUs (AMD EPYC).", "Our DFT code, r²SCAN DFPT Γ-point phonons, permittivity and Born charges with their ground state (4 atoms, 288 k-points, 972-point k-mesh for the density and further k-points of its own for the field's response): 25 s on 16 vCPUs (AMD EPYC).", "pydefect, finite-size charge corrections, 32 runs: 2 to 3 s each on 4 vCPUs (AMD EPYC), summing to 67 s.", "Its runs, timed or not, include those on the perfect crystal, and the semilocal search for the defect's structures."]}}